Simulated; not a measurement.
{"formula": "TaNbNi", "space_group": "Fddd", "property": "electric field gradients and quadrupole couplings", "method": {"name": "r²SCAN", "program": "our DFT code", "known_error": "In our tests on 74 crystals, 83 quadrupole couplings of various elements lay typically 10% from the measured ones, and within 25% four times in five, though small ones can be far off."}, "notes": ["The gradients are for atoms at rest. Vzz is the tensor's principal value of largest size. A coupling is the size of eQVzz/h, for the isotope's tabulated quadrupole moment Q (Stone, IAEA, INDC(NDS)-0833, 2021).", "Spin–orbit coupling is left out, which can move the gradients at and beside Ta. In our tests it moved some heavy elements' by next to nothing, and Bi's in Bi₂Se₃ by over half.", "The gradient at Ni is less sure than the known error says. In our repeats of gradients over 0.3 × 10²¹ V/m² that passed our other checks, our DFT code's and VASP's sizes differed by over a quarter at 17 of 48 sites of Ni and 12 of 44 of Ir, against 4% of all others."], "caution": "Some of these results are doubtful; see the notes after them.", "structure": {"origin_choice": 2, "cell": {"a": 5.059, "b": 8.432, "c": 17.471}, "sites": [["Ta", "16f", 0.125, 0.2974, 0.125], ["Nb", "16g", 0.125, 0.125, 0.5463], ["Ni", "16g", 0.125, 0.125, 0.0014]], "relaxed_in": "r²SCAN", "starting_structure": "a calculated one from the Alexandria database"}, "values": {"sites": {"Ta": {"Vzz_1e21_V_per_m2": -16.0, "asymmetry": 0.37, "isotope": "181Ta", "quadrupole_coupling_size_MHz": 1229, "highest_NQR_line_MHz": 260}, "Nb": {"Vzz_1e21_V_per_m2": -4.99, "asymmetry": 0.75, "Vzz_axis": "at 34° to its shortest bond (to Ni)", "isotope": "93Nb", "quadrupole_coupling_size_MHz": 38.6, "highest_NQR_line_MHz": 6.13}, "Ni": {"Vzz_1e21_V_per_m2": 3.57, "asymmetry": 0.53, "isotope": "61Ni", "quadrupole_coupling_size_MHz": 14.0, "highest_NQR_line_MHz": 7.31}}}, "ground_state": {"method": "r²SCAN", "program": "our DFT code", "energy_above_hull_meV_per_atom": 18, "magnetic_order": "none"}, "notes_on_the_results": {"notes": ["By Löwdin's projections, Nb's d orbitals hold 4.39 electrons, and dxy + dx²−y² − (dxz + dyz)/2 − dz² is +0.06, with z along the axis of Vzz. These counts move charge from anions to cations, so they compare only between sites with like neighbours, and to about 0.03 electron. A positive imbalance makes Vzz more positive, but uneven p orbitals, which aren't counted, often outweigh it.", "At Ta and Ni, a coarser mesh of k-points may change the gradient by up to a quarter, or by 0.04 × 10²¹ V/m² where it is small.", "The remaining notes are on the crystal's structure and ground state.", "Another structure of this formula, one from Alexandria in space group Fmmm, lies 18 meV per atom below the crystal."]}, "run_times": {"this_property": ["Our DFT code, r²SCAN single point with electric field gradients (12 atoms, 1,080 k-points): 26 s on 16 vCPUs (Intel Xeon).", "Our DFT code, r²SCAN single point with electric field gradients (12 atoms, 448 k-points): 70 s on 4 vCPUs (Intel Xeon).", "Our DFT code, r²SCAN single point (12 atoms, 448 k-points): 47 s on 4 vCPUs (Intel Xeon).", "Together these used 15 vCPU-minutes."]}}